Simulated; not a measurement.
{"formula": "C14H13N5O5", "space_group": "P-1", "property": "point defect", "of": {"defect": "S on O's site", "site": ["O", "2i", 0.3491, 0.4315, 0.1845]}, "method": {"name": "HSE06 supercell at one k-point, with the atoms held where r²SCAN+rVV10 left them after a search in PBEsol, and corrected for its size", "program": "VASP 6.6.1, with our DFT code for the band gap and the permittivities, and pydefect 0.10.1 for the correction"}, "notes": ["An electron that might trap itself beside it wasn't sought. Only the nearest neighbours are listed, so longer bonds may be left out."], "caution": "Some of these results are doubtful; see the notes after them.", "structure": {"cell": {"a": 5.814, "b": 7.672, "c": 16.149, "alpha": 82.38, "beta": 81.01, "gamma": 86.44}, "sites": [["C", "2i", 0.0386, 0.4538, 0.1149], ["C", "2i", 0.0309, 0.4839, 0.807], ["C", "2i", 0.0707, 0.2212, 0.5222], ["C", "2i", 0.1015, 0.9716, 0.1008], ["C", "2i", 0.1086, 0.0574, 0.2458], ["C", "2i", 0.1638, 0.5025, 0.2333], ["C", "2i", 0.2074, 0.5481, 0.312], ["C", "2i", 0.2184, 0.9768, 0.1768], ["C", "2i", 0.2306, 0.6957, 0.5524], ["C", "2i", 0.2702, 0.4042, 0.1132], ["C", "2i", 0.2946, 0.6253, 0.4679], ["C", "2i", 0.4195, 0.9938, 0.319], ["C", "2i", 0.4413, 0.9012, 0.1822], ["C", "2i", 0.458, 0.0918, 0.7459], ["H", "2i", 0.0645, 0.8803, 0.7543], ["H", "2i", 0.0425, 0.9307, 0.9016], ["H", "2i", 0.0679, 0.5584, 0.9327], ["H", "2i", 0.071, 0.1539, 0.3956], ["H", "2i", 0.0316, 0.8422, 0.1014], ["H", "2i", 0.225, -0.0063, 0.0426], ["H", "2i", 0.2029, 0.4383, 0.7813], ["H", "2i", 0.2862, 0.1503, 0.7392], ["H", "2i", 0.3245, 0.4825, 0.4751], ["H", "2i", 0.3726, 0.5014, 0.3328], ["H", "2i", 0.4523, 0.6858, 0.4325], ["H", "2i", 0.4933, 0.0059, 0.3755], ["H", "2i", 0.4667, 0.1624, 0.8703], ["O", "2i", 0.255, 0.1566, 0.5399], ["O", "2i", 0.3491, 0.4315, 0.1845], ["O", "2i", 0.3592, 0.322, 0.9832], ["O", "2i", 0.3431, 0.6752, 0.6106], ["O", "2i", 0.381, 0.7292, 0.931], ["N", "2i", 0.0202, 0.7852, 0.5514], ["N", "2i", 0.0481, 0.6409, 0.3539], ["N", "2i", 0.0901, 0.6784, 0.4281], ["N", "2i", 0.2063, 0.0664, 0.3147], ["N", "2i", 0.4264, 0.3278, 0.0521]], "relaxed_in": "r²SCAN+rVV10", "starting_structure": "a measured one from the Crystallography Open Database"}, "values": {"host_band_gap_eV": 2.57, "stable_charges": [0], "transition_levels": []}, "ground_state": {"method": "r²SCAN+rVV10", "program": "our DFT code", "energy_above_hull_meV_per_atom": 346, "magnetic_order": "none"}, "notes_on_the_results": {"notes": ["Charges from +2 to −2 were calculated, in a supercell of 148 atoms whose images lie 9.3 Å apart. There, at one mean-value k-point, away from Γ, VASP relaxed 18 defect structures with PBEsol, and then, with r²SCAN+rVV10, the best at each charge that the defect held. A relaxation stops, often at its first step in the second functional, once it is predicted to gain under 4 meV more in the first or 8 meV in the second, and that gain is counted. One that runs out of steps may have up to 50 meV left. The size correction (after Kumagai and Oba) uses a static permittivity of 2.7 to 6.2 by axis. Of three sites it is on the one that is lowest at a charge of 0, by 0.16 and 0.87 eV in PBEsol. Its other charges were started only there, and on another site its levels may differ. Of the five sites that O has, only three were calculated.", "VASP then ran HSE06 on two of the defect's structures and on the perfect cell, with the atoms held. Those are the states that were stable in r²SCAN or might become so, and the hybrid hasn't tested any other charge. The valence-band top is the perfect cell's highest level, moved by r²SCAN's step from its k-point to the true top, and the gap of 2.6 eV is HSE06's by our DFT code.", "The defect is neutral at every Fermi level, with no level found in the gap. No positive state was found to be stable in the gap. No negative state was found to be stable in the gap (though the crossing (0/−1) lies only 0.15 eV inside the conduction band).", "Counting from the valence-band top, the study from r²SCAN+rVV10's energies, in the same gap, has no level in the gap.", "At a charge of 0, it has 2 C at 1.71 Å, where O had 2 C at 1.36 Å, and lies 0.5 Å off the site.", "At a charge of −1, HSE06 leaves a force of 0.8 eV/Å, net of any in the perfect cell, on an atom of a localised state that misses being stable by 0.15 eV, so that state might gain up to some tenths of an eV by relaxing.", "HSE06 often makes so wide a gap too narrow, by a few tenths of an eV or, in the widest, by over 2 eV, so levels may lie further from one edge or both than is given, and one just inside the true gap may be missed.", "The remaining notes are on the crystal's structure and ground state.", "Its volume ends 5% smaller than in the measured structure from which it began. The calculation leaves out thermal and zero-point expansion.", "In our tests on crystals of molecules, so narrow a gap in r²SCAN+rVV10 was typically 25 to 40% narrower than HSE06's, which may itself be too narrow."], "on_the_method": {"known_error": "This sort of defect wasn't checked systematically, but donors' levels deeper than 0.1 eV were 0.3 eV from measured ones on average, and anion vacancies' 0.5 eV."}}, "run_times": {"this_property": ["Our DFT code, r²SCAN single point, 2 runs (74 atoms): 9 s (18 k-points) and 33 s (60 k-points) on 16 vCPUs (AMD EPYC).", "Our DFT code, r²SCAN single point with band energies, 3 runs (74 atoms): from 17 s (32 k-points, bands at 4 k-points) to 26 s (18 k-points, bands at 72 k-points) on 16 vCPUs (AMD EPYC), summing to 65 s.", "Our DFT code, HSE06 single point with band energies (74 atoms, 18 k-points, bands at 3 k-points): 6.3 min on 32 vCPUs (AMD EPYC).", "Our DFT code, r²SCAN DFPT Γ-point phonons, permittivity and Born charges with their ground state (74 atoms, 24 k-points, further k-points of its own for the field's response): 3.7 min on 16 vCPUs (AMD EPYC).", "pydefect, finite-size charge corrections, 16 runs: 2 to 4 s each on 4 vCPUs, summing to 43 s.", "Its runs, timed or not, include those on the perfect crystal, and the semilocal search for the defect's structures."]}}